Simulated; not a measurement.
{"formula": "C8H5N5", "space_group": "P-1", "property": "refractive index and optical absorption", "method": {"name": "r²SCAN+rVV10 by independent particles, moved to HSE06's gap, without excitons, local fields, phonons or spin–orbit coupling", "program": "dft", "known_error": "In our tests on three crystals of molecules or rare-gas atoms the refractive index was 6 to 9% too high, partly because their relaxed cells are denser than the measured ones."}, "notes": ["Local fields, which are strong in a molecule or a molecular ion, would lower the index most along its bonds, and can halve the birefringence.", "The onsets rest on HSE06's gap, which is too narrow in such crystals, and leave out excitons, which lower a real edge and so take back much of that error, or reverse it. In our two tests, that gap lay 0.3 and 0.4 eV above the measured edge of absorption.", "Coordinates of k are in the reciprocal axes of the conventional cell.", "The remaining notes are on the crystal's structure and ground state.", "In a crystal of molecules, the gap in r²SCAN+rVV10 was typically 35 to 45% narrower than by G₀W₀ in our tests."], "caution": "Some of these results are doubtful; see the notes after them.", "values": {"refractive_index_at_long_wavelengths": 1.75, "electronic_permittivity": 3.05, "refractive_index_at_589_nm": 1.79, "refractive_index_at_589_nm_by_polarisation": {"at 28° from c": 1.53, "at 25° from a": 1.89, "at 34° from b": 1.93}, "birefringence_at_long_wavelengths": 0.364, "birefringence_at_589_nm": 0.401, "abbe_number": 22, "onset_of_direct_absorption_at_1_per_μm_eV": 4.38, "onset_above_band_gap_eV": 0.02, "onset_of_direct_absorption_at_10_per_μm_eV": 4.41, "direct_absorption_at_589_nm_per_μm": 0, "efficiency_of_an_ideal_solar_cell_0.5_μm_thick_by_direct_absorption_percent": 0.0}, "structure": {"cell": {"a": 6.444, "b": 6.449, "c": 10.089, "alpha": 79.81, "beta": 83.67, "gamma": 75.56}, "sites": [["C", "2i", 0.016, 0.1632, 0.1388], ["C", "2i", 0.0335, 0.7194, 0.7382], ["C", "2i", 0.1088, 0.7161, 0.9731], ["C", "2i", 0.207, 0.6204, 0.3767], ["C", "2i", 0.3597, 0.8298, 0.6146], ["C", "2i", 0.3727, 0.2952, 0.7832], ["C", "2i", 0.4101, 0.489, 0.7086], ["C", "2i", 0.403, 0.468, 0.3606], ["H", "2i", 0.0071, 0.4374, 0.2367], ["H", "2i", 0.0186, 0.9971, 0.8357], ["H", "2i", 0.061, 0.184, 0.3441], ["H", "2i", 0.1869, 0.1422, 0.1068], ["H", "2i", 0.2766, 0.9964, 0.5848], ["N", "2i", 0.0479, 0.7478, 0.3916], ["N", "2i", 0.2111, 0.6173, 0.0602], ["N", "2i", 0.2597, 0.6823, 0.6902], ["N", "2i", 0.3481, 0.1319, 0.8436], ["N", "2i", 0.4369, 0.2554, 0.4181]], "relaxed_in": "r²SCAN+rVV10", "starting_structure": "a measured one from the Crystallography Open Database"}, "ground_state": {"method": "r²SCAN+rVV10", "program": "dft", "energy_above_hull_meV_per_atom": 326, "magnetic_order": "none"}, "notes_on_the_results": {"notes": ["Every transition is moved up by 0.81 eV, which makes the least direct gap 4.38 eV, as in HSE06. The band gap in HSE06 is 4.36 eV, and without phonons nothing is absorbed between the two.", "The transition across r²SCAN+rVV10's least direct gap, at a point near k = (0.02, 0.05, −0.06), is allowed: its Kane energy 2|p|²/m is 1.20 eV, as a mean over polarisations.", "Some polarisation reaches 1 per μm at 4.38 eV, but from 5.26 to 5.48 eV none does, and only at 5.70 eV do they all. The first polarisation lies at 39° from a and the last at 42° from c, 72° apart. In between, the strongest absorption falls back to 0.00 per μm, at 5.28 eV.", "Up to 11 eV, the mean ε₂, smoothed by 0.1 eV, has 5 peaks, of which the lowest in energy and the most prominent are 4.6 at 4.6 eV, 3.5 at 5.8 eV, 2.3 at 6.3 eV and 6.3 at 9.1 eV.", "A weaker band lies below the main absorption, and the onset at 1 per μm may be either's.", "The remaining notes are on the crystal's structure and ground state.", "Its volume ends 7% smaller than in the measured structure from which it began. The calculation leaves out thermal and zero-point expansion."]}, "run_times": {"this_property": ["HSE06 single point with band energies (36 atoms, 18 k-points, bands at 8 k-points): 15 s on 16 vCPUs (AMD EPYC).", "r²SCAN+rVV10 single point with independent-particle optics (36 atoms, 60 k-points, 155 bands, k·p interpolation between the k-points): 29 s on 16 vCPUs (AMD EPYC).", "r²SCAN+rVV10 single point with independent-particle optics (36 atoms, 60 k-points, 1 k-point for the optics, 57 empty bands): 21 s on 16 vCPUs (AMD EPYC).", "Together these used 17 vCPU-minutes."]}}